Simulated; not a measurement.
{"formula": "RbCeCr2O8", "space_group": "C2/m", "property": "magnetic ordering temperature, exchange couplings and magnons", "method": {"name": "r²SCAN+U (U = 1 eV on Ce and 1 eV on Cr) fit to collinear orders' energies, with a classical Monte Carlo", "program": "The DFT code and UppASD 6.0.2", "known_error": "Our tests had too few crystals with such spins to give its error."}, "notes": ["These values belong to the calculated collinear order, which may well not be the real one, and another order would have others.", "The couplings are from the energies of collinear orders, with the relaxed crystal held. 10 runs were made, in cells of up to 24 atoms. The k-meshes have 48 to 54 points.", "The Curie–Weiss temperature is much rougher than an ordering temperature, and can have the wrong sign where couplings compete.", "With the same couplings, quantum spins S would have mean-field and Curie–Weiss temperatures (S + 1)/S times as large as these classical ones.", "With a U the couplings and magnons may still be too strong. Classical spins order too low, which can hide that in the temperature.", "The remaining notes are on the crystal's structure and ground state.", "In our tests on UO₂, CeO₂ and CeF₃, the gap in r²SCAN+U was about 1 to 3 eV too narrow (against the measured gaps in Chen and Kaltsoyannis, J. Phys. Chem. C 126, 11426, 2022; Lukens et al., Chemical Science, 2023; and Itoh et al., Journal of Luminescence, 2009).", "r²SCAN+U can choose the wrong magnetic order, or give one to a crystal that really has none."], "caution": "Some of these results are doubtful; see the notes after them.", "values": {"curie_temperature_K": null}, "structure": {"cell": {"a": 9.123, "b": 5.865, "c": 8.535, "beta": 93.92}, "sites": [["Rb", "2a", 0, 0, 0], ["Ce", "2c", 0, 0, 0.5], ["Cr", "4i", 0.3804, 0, 0.7216], ["O", "4i", 0.2537, 0, 0.574], ["O", "4i", 0.3093, 0, 0.8875], ["O", "8j", 0.0176, 0.2675, 0.2936]], "relaxed_in": "r²SCAN+U (U = 1 eV on Ce and 1 eV on Cr)", "starting_structure": "a calculated one from the Alexandria database"}, "ground_state": {"method": "r²SCAN+U", "program": "dft", "energy_above_hull_meV_per_atom": 59, "magnetic_order": "ferromagnetic", "kind_of_order_is_decided_in_this_method": false}, "notes_on_the_results": {"notes": ["Because of the f moments of Ce, none of the figures below is given as a value.", "They are fitted to E = −Σ J e·e over pairs of unit vectors, so a positive J favours parallel spins. There are 3 couplings, out to 8.5 Å, which take in those of longer bonds. Of the couplings, 1 is too small to tell from none, and taken as none. The fit misses the energies by 0.01 meV per spin, where those energies span 0.58 meV per spin. The spins are Ce 1.0 μB, by the orders' net moments. Spin–orbit coupling is left out, and the functional describes the f moments of Ce badly, so what follows may be far from the truth.", "The chief couplings in meV, each with the first atom's number of such neighbours: Ce–Ce +0.05 (4 at 5.42 Å), +0.24 (2 at 5.86 Å).", "All of one atom's couplings add up to: Ce +0.67 meV.", "In the model this order is stable against every small turn, so no spiral, canting or other order lies lower.", "In a classical Monte Carlo (UppASD) it orders at 1.1 K, against 2.6 K in mean field. In one direction its order has next to no stiffness, since its layers or chains are hardly coupled or since couplings cancel, and a lone layer or chain of such spins never quite orders. So the Monte Carlo's figure is only an estimate: the temperature at which the order spreads across the finite sample that was simulated, or across one of its layers. Whether and where the real crystal orders would depend on its anisotropy and on quantum fluctuations, which are left out. The Curie–Weiss temperature is +2.6 K for these classical spins.", "Magnons, by UppASD's linear spin-wave theory without anisotropy: their band is 2.3 meV wide, and some spins twist almost freely, at least in one direction, so no stiffness is given for the long waves.", "The remaining notes are on the crystal's structure and ground state.", "The magnetic order is undecided, since the lowest states are too close to rank with confidence."]}, "run_times": {"this_property": ["r²SCAN+U single point, 10 runs (24 atoms, spin-polarised): from 16 s (48 k-points) to 2.3 min (54 k-points) on 16 vCPUs, summing to 11 min.", "UppASD, classical Heisenberg Monte Carlo temperature scan with the model's ground state and spin waves (1 spin and 3 couplings per cell, supercells of some thousands of spins): 18 s on 16 vCPUs (Intel Xeon).", "Together these used 2.9 vCPU-hours."]}}